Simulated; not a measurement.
{"formula": "C6H6AgNO2", "space_group": "P2_1/c", "property": "orbital make-up of the electronic states", "method": {"name": "r²SCAN+rVV10, with Löwdin's projections of the states", "program": "our DFT code", "known_error": "In our tests on 61 crystals, our DFT code and VASP agreed within 0.05 eV on a centre and 1 point on a share nine times in ten, but another choice of orbitals often changes a share by 10 to 60% of itself, and typically moves a centre by 0.1 eV, or by 0.3 for an early metal's d and 0.7 for a metal's p."}, "notes": ["Our DFT code projects the states on free atoms' orbitals, made orthogonal by Löwdin's method, and our own script averages over energy, so counts and shares are approximate.", "A shell's centre is the mean energy of the middle 80% of its filled states, over all its element's atoms, and its marks are the means around their 10% and 90% points. Its count includes its share of the bonds, so a formally empty shell has one too.", "What a shell has below the lowest energy that is counted, as in the 2s bands of N, O and F, is left out, so its count can be short.", "Energies are from the valence-band top, and states are counted down to −12 eV. A shell may have gaps between its marks, so its centre is a mean and needn't be a level. Weight in a distant band can pull a mark far out, and the centre too.", "The shares of the highest filled and the lowest empty state are means over any states that are degenerate with them. Those within 0.3 eV can differ, since a flatter band nearby can outweigh that state.", "The rest of the states lies in shells that aren't named, such as most elements' outer s, or in no orbital, as between the atoms. Most metals' empty p shells aren't projected on, so their neighbours' counts and shares take in part of that weight.", "The remaining notes are on the crystal's structure and ground state.", "r²SCAN+rVV10 puts Cu's and Ag's filled d levels too high, so such a compound's gap is typically 0.6 to 1.1 eV too narrow, and can close."], "caution": "The crystal's structure or ground state is in some doubt; see the notes after the results.", "structure": {"cell": {"a": 3.662, "b": 13.389, "c": 12.683, "beta": 95.4}, "sites": [["Ag", "4e", 0.0741, 0.124, 0.4298], ["C", "4e", 0.1575, 0.7191, 0.3971], ["C", "4e", 0.2027, 0.6109, 0.3715], ["C", "4e", 0.2281, 0.606, 0.8578], ["C", "4e", 0.2718, 0.7052, 0.8271], ["C", "4e", 0.4217, 0.7225, 0.7275], ["C", "4e", 0.4842, 0.1325, 0.8356], ["O", "4e", -0.0153, 0.2392, 0.0194], ["O", "4e", 0.466, 0.6919, 0.1921], ["N", "4e", 0.1898, 0.523, 0.8815], ["H", "4e", 0.0447, 0.5919, 0.2968], ["H", "4e", 0.1123, 0.5663, 0.4361], ["H", "4e", 0.2625, 0.596, 0.6321], ["H", "4e", 0.3322, 0.1557, 0.9012], ["H", "4e", 0.3296, 0.0777, 0.7858], ["H", "4e", 0.487, 0.594, 0.36]], "relaxed_in": "r²SCAN+rVV10", "starting_structure": "a measured one from the Crystallography Open Database"}, "values": {"filled_shells": {"Ag 4d": {"electrons_per_atom": 9.8, "centre_eV": -1.74, "lower_mark_eV": -3.5, "upper_mark_eV": -0.5}, "C 2p": {"electrons_per_atom": 2.6, "centre_eV": -5.38, "lower_mark_eV": -9.1, "upper_mark_eV": -1.9}, "O 2p": {"electrons_per_atom": 4.7, "centre_eV": -3.85, "lower_mark_eV": -7.6, "upper_mark_eV": -0.6}, "N 2p": {"electrons_per_atom": 3.7, "centre_eV": -4.56, "lower_mark_eV": -6.6, "upper_mark_eV": -1.1}, "H 1s": {"electrons_per_atom": 0.6, "centre_eV": -5.2, "lower_mark_eV": -8.4, "upper_mark_eV": -3.6}}, "shares_within_0.3_eV_of_the_valence_band_top_percent": {"Ag 4d": 43, "O 2p": 27, "C 2p": 15, "N 2p": 7, "H 1s": 1, "the rest": 8}, "shares_within_0.3_eV_of_the_conduction_band_bottom_percent": {"C 2p": 59, "O 2p": 27, "H 1s": 6, "N 2p": 1, "Ag 4d": 1, "the rest": 6}, "shares_of_the_highest_filled_state_percent": {"Ag 4d": 51, "O 2p": 24, "C 2p": 10, "N 2p": 7, "the rest": 8}, "shares_of_the_lowest_empty_state_percent": {"C 2p": 60, "O 2p": 28, "H 1s": 6, "Ag 4d": 1, "N 2p": 1, "the rest": 4}}, "ground_state": {"method": "r²SCAN+rVV10", "program": "our DFT code", "energy_above_hull_meV_per_atom": 277, "magnetic_order": "none"}, "notes_on_the_results": {"notes": ["The remaining notes are on the crystal's structure and ground state.", "Its volume ends 5% smaller than in the measured structure from which it began."]}, "run_times": {"this_property": ["Our DFT code, r²SCAN+rVV10 single point with density of states (64 atoms, 63 k-points, 375-point k-mesh for the density of states): 1.8 min on 16 vCPUs (AMD EPYC)."]}}